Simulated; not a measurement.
{"formula": "CH5MnO4P", "space_group": "Pnma", "property": "infrared spectrum", "method": {"name": "r²SCAN+rVV10, from the harmonic vibrations at Γ and the Born charges, with those charges from Berry phases, and with the electronic permittivity in HSE06", "program": "dft", "known_error": "In our tests of r²SCAN on 200 measured infrared and Raman lines of 41 crystals, half of the frequencies were within 1.6% and nine in ten within 7%, soft ones worst, but no intensity was compared with a measurement; none of those tests was on a magnet."}, "notes": ["In our tests HSE06's electronic permittivity was 5% below the measured one in MnO, and 7 to 25% below PBEsol+U's in four oxides.", "By symmetry, the optical modes are 21Ag + 15B1g + 21B2g + 15B3g, seen in Raman spectra alone; 20B1u + 14B2u + 20B3u, seen in infrared spectra alone; and 15Au, seen in neither.", "Only a few kinds of bond are examined in naming a mode's motion, so it may also stretch others.", "The magnetic order has less symmetry than the atoms, and the modes are averaged over its domains, so any splitting that it causes is left out.", "The lines are at their harmonic, transverse frequencies. Stability away from Γ wasn't calculated. Intensities are areas, averaged over directions and for a mole of the formula as it's written. A relative one has the largest as 100, and is null where symmetry forbids the line. Brackets give the direction of the field that is absorbed. Only the main shares of the kinetic energy are given.", "Harmonic stretches of bonds to H lie several per cent above the real ones.", "The remaining notes are on the crystal's structure and ground state.", "Without a U, the gap in r²SCAN+rVV10 of a compound with moments on an open d shell can be several times too narrow.", "r²SCAN+rVV10 can choose the wrong magnetic order, or give one to a crystal that really has none."], "caution": "Some of these results are doubtful; see the notes after them.", "values": {"infrared_active_lines": 54, "strongest_line_cm-1": 974, "its_intensity_km_per_mol": 928, "total_intensity_km_per_mol": 5356, "highest_polar_longitudinal_frequency_cm-1": 3632, "lines": [{"frequency_cm-1": 19, "symmetry": "B3g", "relative_intensity": null, "raman_active": true, "kinetic_energy": "O 45%, Mn 33%, P 18%"}, {"frequency_cm-1": 22, "symmetry": "Ag", "relative_intensity": null, "raman_active": true, "kinetic_energy": "O 41%, Mn 35%, P 18%"}, {"frequency_cm-1": 42, "symmetry": "B2g", "relative_intensity": null, "raman_active": true, "kinetic_energy": "O 36%, Mn 34%, P 20%", "motion": "shifts CH₃PO₃ groups"}, {"frequency_cm-1": 78, "symmetry": "Au", "relative_intensity": null, "raman_active": false, "kinetic_energy": "C 42%, H 18%, Mn 17%"}, {"frequency_cm-1": 85, "symmetry": "B2u (∥ b)", "relative_intensity": 0, "raman_active": false, "kinetic_energy": "C 41%, O 39%, H 20%", "motion": "turns CH₃PO₃ groups"}, {"frequency_cm-1": 102, "symmetry": "B1g", "relative_intensity": null, "raman_active": true, "kinetic_energy": "O 38%, Mn 31%, P 25%", "motion": "shifts CH₃PO₃ groups"}, {"frequency_cm-1": 105, "symmetry": "B3u (∥ a)", "relative_intensity": 0, "raman_active": false, "kinetic_energy": "C 36%, Mn 18%, O 17%", "motion": "shifts CH₃PO₃ groups"}, {"frequency_cm-1": 107, "symmetry": "B1u (∥ c)", "relative_intensity": 1, "raman_active": false, "kinetic_energy": "O 34%, Mn 28%, C 26%", "motion": "turns CH₃PO₃ groups"}, {"frequency_cm-1": 109, "symmetry": "Au", "relative_intensity": null, "raman_active": false, "kinetic_energy": "O 62%, P 17%"}, {"frequency_cm-1": 119, "symmetry": "B3g", "relative_intensity": null, "raman_active": true, "kinetic_energy": "O 39%, C 37%, H 22%", "motion": "turns CH₃PO₃ groups"}, {"frequency_cm-1": 120, "symmetry": "Ag", "relative_intensity": null, "raman_active": true, "kinetic_energy": "Mn 44%, O 35%"}, {"frequency_cm-1": 121, "symmetry": "B2g", "relative_intensity": null, "raman_active": true, "kinetic_energy": "Mn 31%, C 23%, O 20%"}, {"frequency_cm-1": 126, "symmetry": "B1g", "relative_intensity": null, "raman_active": true, "kinetic_energy": "O 45%, C 32%, H 17%", "motion": "turns CH₃PO₃ groups"}, {"frequency_cm-1": 129, "symmetry": "B2g", "relative_intensity": null, "raman_active": true, "kinetic_energy": "O 69%, Mn 16%"}, {"frequency_cm-1": 130, "symmetry": "B3u (∥ a)", "relative_intensity": 0, "raman_active": false, "kinetic_energy": "O 66%, Mn 20%"}, {"frequency_cm-1": 136, "symmetry": "Ag", "relative_intensity": null, "raman_active": true, "kinetic_energy": "O 50%, C 18%"}, {"frequency_cm-1": 144, "symmetry": "B1u (∥ c)", "relative_intensity": 2, "raman_active": false, "kinetic_energy": "Mn 36%, O 25%, C 21%"}, {"frequency_cm-1": 149, "symmetry": "B1g", "relative_intensity": null, "raman_active": true, "kinetic_energy": "O 55%, Mn 23%"}, {"frequency_cm-1": 152, "symmetry": "Au", "relative_intensity": null, "raman_active": false, "kinetic_energy": "O 57%, Mn 33%"}, {"frequency_cm-1": 158, "symmetry": "B3g", "relative_intensity": null, "raman_active": true, "kinetic_energy": "O 49%, Mn 44%"}, {"frequency_cm-1": 159, "symmetry": "B2u (∥ b)", "relative_intensity": 11, "raman_active": false, "kinetic_energy": "O 49%, Mn 45%"}, {"frequency_cm-1": 161, "symmetry": "B1u (∥ c)", "relative_intensity": 1, "raman_active": false, "kinetic_energy": "O 84%", "motion": "shifts H₂O groups"}, {"frequency_cm-1": 168, "symmetry": "Ag", "relative_intensity": null, "raman_active": true, "kinetic_energy": "O 58%, C 22%, H 16%", "motion": "shifts H₂O groups"}, {"frequency_cm-1": 170, "symmetry": "B3u (∥ a)", "relative_intensity": 0, "raman_active": false, "kinetic_energy": "Mn 30%, O 29%, C 21%"}, {"frequency_cm-1": 181, "symmetry": "B2g", "relative_intensity": null, "raman_active": true, "kinetic_energy": "O 31%, C 26%, Mn 26%"}, {"frequency_cm-1": 184, "symmetry": "B2g", "relative_intensity": null, "raman_active": true, "kinetic_energy": "O 73%"}, {"frequency_cm-1": 190, "symmetry": "B3u (∥ a)", "relative_intensity": 0, "raman_active": false, "kinetic_energy": "O 76%", "motion": "shifts H₂O groups"}, {"frequency_cm-1": 210, "symmetry": "B1u (∥ c)", "relative_intensity": 12, "raman_active": false, "kinetic_energy": "Mn 47%, O 31%, P 16%"}, {"frequency_cm-1": 211, "symmetry": "Ag", "relative_intensity": null, "raman_active": true, "kinetic_energy": "Mn 58%, O 27%"}, {"frequency_cm-1": 213, "symmetry": "B1g", "relative_intensity": null, "raman_active": true, "kinetic_energy": "O 64%, H 34%", "motion": "shifts H₂O groups"}, {"frequency_cm-1": 215, "symmetry": "Au", "relative_intensity": null, "raman_active": false, "kinetic_energy": "O 78%, H 18%", "motion": "shifts H₂O groups"}, {"frequency_cm-1": 219, "symmetry": "B2u (∥ b)", "relative_intensity": 3, "raman_active": false, "kinetic_energy": "O 56%, H 33%"}, {"frequency_cm-1": 219, "symmetry": "B1u (∥ c)", "relative_intensity": 2, "raman_active": false, "kinetic_energy": "Mn 33%, O 30%, P 21%"}, {"frequency_cm-1": 222, "symmetry": "B3g", "relative_intensity": null, "raman_active": true, "kinetic_energy": "O 49%, H 47%"}, {"frequency_cm-1": 223, "symmetry": "B3g", "relative_intensity": null, "raman_active": true, "kinetic_energy": "H 67%, O 24%"}, {"frequency_cm-1": 225, "symmetry": "Ag", "relative_intensity": null, "raman_active": true, "kinetic_energy": "O 32%, Mn 24%, P 23%", "motion": "shifts CH₃PO₃ groups"}, {"frequency_cm-1": 227, "symmetry": "B1g", "relative_intensity": null, "raman_active": true, "kinetic_energy": "H 73%, O 20%", "motion": "bends CH₃PO₃ groups"}, {"frequency_cm-1": 232, "symmetry": "B2u (∥ b)", "relative_intensity": 2, "raman_active": false, "kinetic_energy": "O 76%"}, {"frequency_cm-1": 235, "symmetry": "Au", "relative_intensity": null, "raman_active": false, "kinetic_energy": "O 53%, Mn 20%, H 19%"}, {"frequency_cm-1": 240, "symmetry": "B3g", "relative_intensity": null, "raman_active": true, "kinetic_energy": "O 57%, H 20%"}, {"frequency_cm-1": 243, "symmetry": "B1g", "relative_intensity": null, "raman_active": true, "kinetic_energy": "O 47%, Mn 20%, H 19%"}, {"frequency_cm-1": 279, "symmetry": "B2u (∥ b)", "relative_intensity": 0, "raman_active": false, "kinetic_energy": "H 96%", "motion": "bends CH₃PO₃ groups"}, {"frequency_cm-1": 281, "symmetry": "Au", "relative_intensity": null, "raman_active": false, "kinetic_energy": "H 96%", "motion": "bends CH₃PO₃ groups"}, {"frequency_cm-1": 281, "symmetry": "B2g", "relative_intensity": null, "raman_active": true, "kinetic_energy": "O 50%, Mn 36%", "motion": "stretches Mn–O"}, {"frequency_cm-1": 285, "symmetry": "B3u (∥ a)", "relative_intensity": 2, "raman_active": false, "kinetic_energy": "Mn 43%, O 40%", "motion": "stretches Mn–O"}, {"frequency_cm-1": 299, "symmetry": "Ag", "relative_intensity": null, "raman_active": true, "kinetic_energy": "O 75%", "motion": "shifts H₂O groups"}, {"frequency_cm-1": 300, "symmetry": "B1u (∥ c)", "relative_intensity": 0, "raman_active": false, "kinetic_energy": "O 76%", "motion": "shifts H₂O groups"}, {"frequency_cm-1": 306, "symmetry": "B3u (∥ a)", "relative_intensity": 8, "raman_active": false, "kinetic_energy": "O 53%, Mn 34%", "motion": "stretches Mn–O"}, {"frequency_cm-1": 313, "symmetry": "B1g", "relative_intensity": null, "raman_active": true, "kinetic_energy": "H 75%, O 24%", "motion": "turns H₂O groups"}, {"frequency_cm-1": 314, "symmetry": "Au", "relative_intensity": null, "raman_active": false, "kinetic_energy": "H 69%, O 27%", "motion": "turns H₂O groups"}, {"frequency_cm-1": 317, "symmetry": "B3g", "relative_intensity": null, "raman_active": true, "kinetic_energy": "H 72%, O 24%", "motion": "turns H₂O groups"}, {"frequency_cm-1": 320, "symmetry": "B2u (∥ b)", "relative_intensity": 14, "raman_active": false, "kinetic_energy": "H 67%, O 28%", "motion": "turns H₂O groups"}, {"frequency_cm-1": 323, "symmetry": "B2g", "relative_intensity": null, "raman_active": true, "kinetic_energy": "O 41%, Mn 37%", "motion": "stretches Mn–O"}, {"frequency_cm-1": 345, "symmetry": "B1u (∥ c)", "relative_intensity": 5, "raman_active": false, "kinetic_energy": "O 67%", "motion": "bends CH₃PO₃ groups"}, {"frequency_cm-1": 347, "symmetry": "Ag", "relative_intensity": null, "raman_active": true, "kinetic_energy": "O 66%", "motion": "bends CH₃PO₃ groups"}, {"frequency_cm-1": 361, "symmetry": "B3u (∥ a)", "relative_intensity": 0, "raman_active": false, "kinetic_energy": "O 67%", "motion": "bends CH₃PO₃ groups"}, {"frequency_cm-1": 363, "symmetry": "B3g", "relative_intensity": null, "raman_active": true, "kinetic_energy": "O 66%", "motion": "bends CH₃PO₃ groups"}, {"frequency_cm-1": 364, "symmetry": "B2g", "relative_intensity": null, "raman_active": true, "kinetic_energy": "O 62%", "motion": "bends CH₃PO₃ groups"}, {"frequency_cm-1": 364, "symmetry": "B2u (∥ b)", "relative_intensity": 3, "raman_active": false, "kinetic_energy": "O 63%", "motion": "bends CH₃PO₃ groups"}, {"frequency_cm-1": 366, "symmetry": "B1g", "relative_intensity": null, "raman_active": true, "kinetic_energy": "O 60%", "motion": "bends CH₃PO₃ groups"}, {"frequency_cm-1": 368, "symmetry": "Au", "relative_intensity": null, "raman_active": false, "kinetic_energy": "O 58%, H 16%", "motion": "bends CH₃PO₃ groups"}, {"frequency_cm-1": 468, "symmetry": "Au", "relative_intensity": null, "raman_active": false, "kinetic_energy": "O 75%, P 15%", "motion": "bends CH₃PO₃ groups"}, {"frequency_cm-1": 471, "symmetry": "B1g", "relative_intensity": null, "raman_active": true, "kinetic_energy": "O 74%, P 15%", "motion": "bends CH₃PO₃ groups"}, {"frequency_cm-1": 473, "symmetry": "B2u (∥ b)", "relative_intensity": 6, "raman_active": false, "kinetic_energy": "O 75%, P 16%", "motion": "bends CH₃PO₃ groups"}, {"frequency_cm-1": 476, "symmetry": "B3g", "relative_intensity": null, "raman_active": true, "kinetic_energy": "O 74%, P 16%", "motion": "bends CH₃PO₃ groups"}, {"frequency_cm-1": 504, "symmetry": "B3u (∥ a)", "relative_intensity": 22, "raman_active": false, "kinetic_energy": "O 62%, C 19%", "motion": "bends CH₃PO₃ groups"}, {"frequency_cm-1": 508, "symmetry": "Ag", "relative_intensity": null, "raman_active": true, "kinetic_energy": "O 61%, C 18%", "motion": "bends CH₃PO₃ groups"}, {"frequency_cm-1": 511, "symmetry": "B1u (∥ c)", "relative_intensity": 2, "raman_active": false, "kinetic_energy": "O 62%, C 19%", "motion": "bends CH₃PO₃ groups"}, {"frequency_cm-1": 527, "symmetry": "B2g", "relative_intensity": null, "raman_active": true, "kinetic_energy": "O 65%, C 18%", "motion": "bends CH₃PO₃ groups"}, {"frequency_cm-1": 531, "symmetry": "Ag", "relative_intensity": null, "raman_active": true, "kinetic_energy": "O 75%, P 18%", "motion": "bends CH₃PO₃ groups"}, {"frequency_cm-1": 532, "symmetry": "B1u (∥ c)", "relative_intensity": 14, "raman_active": false, "kinetic_energy": "O 74%, P 18%", "motion": "bends CH₃PO₃ groups"}, {"frequency_cm-1": 555, "symmetry": "B3u (∥ a)", "relative_intensity": 0, "raman_active": false, "kinetic_energy": "O 75%, P 17%", "motion": "bends CH₃PO₃ groups"}, {"frequency_cm-1": 556, "symmetry": "B2g", "relative_intensity": null, "raman_active": true, "kinetic_energy": "O 73%, P 17%", "motion": "bends CH₃PO₃ groups"}, {"frequency_cm-1": 719, "symmetry": "B3u (∥ a)", "relative_intensity": 33, "raman_active": false, "kinetic_energy": "H 94%", "motion": "turns H₂O groups"}, {"frequency_cm-1": 724, "symmetry": "Ag", "relative_intensity": null, "raman_active": true, "kinetic_energy": "H 75%", "motion": "turns H₂O groups"}, {"frequency_cm-1": 729, "symmetry": "B1u (∥ c)", "relative_intensity": 0, "raman_active": false, "kinetic_energy": "H 72%", "motion": "turns H₂O groups"}, {"frequency_cm-1": 739, "symmetry": "B2g", "relative_intensity": null, "raman_active": true, "kinetic_energy": "H 81%", "motion": "turns H₂O groups"}, {"frequency_cm-1": 743, "symmetry": "B2u (∥ b)", "relative_intensity": 2, "raman_active": false, "kinetic_energy": "H 97%", "motion": "turns H₂O groups"}, {"frequency_cm-1": 747, "symmetry": "Au", "relative_intensity": null, "raman_active": false, "kinetic_energy": "H 94%", "motion": "turns H₂O groups"}, {"frequency_cm-1": 747, "symmetry": "B3g", "relative_intensity": null, "raman_active": true, "kinetic_energy": "H 98%", "motion": "turns H₂O groups"}, {"frequency_cm-1": 749, "symmetry": "B1g", "relative_intensity": null, "raman_active": true, "kinetic_energy": "H 96%", "motion": "turns H₂O groups"}, {"frequency_cm-1": 769, "symmetry": "B3u (∥ a)", "relative_intensity": 7, "raman_active": false, "kinetic_energy": "C 38%, P 30%, O 17%", "motion": "stretches C–P"}, {"frequency_cm-1": 782, "symmetry": "B2g", "relative_intensity": null, "raman_active": true, "kinetic_energy": "O 29%, C 29%, P 21%", "motion": "stretches C–P"}, {"frequency_cm-1": 786, "symmetry": "Ag", "relative_intensity": null, "raman_active": true, "kinetic_energy": "O 30%, H 26%, C 25%"}, {"frequency_cm-1": 787, "symmetry": "B1u (∥ c)", "relative_intensity": 2, "raman_active": false, "kinetic_energy": "H 30%, O 28%, C 24%"}, {"frequency_cm-1": 864, "symmetry": "B3g", "relative_intensity": null, "raman_active": true, "kinetic_energy": "H 64%, C 23%", "motion": "bends CH₃PO₃ groups"}, {"frequency_cm-1": 864, "symmetry": "B1g", "relative_intensity": null, "raman_active": true, "kinetic_energy": "H 64%, C 23%", "motion": "bends CH₃PO₃ groups"}, {"frequency_cm-1": 880, "symmetry": "B2u (∥ b)", "relative_intensity": 0, "raman_active": false, "kinetic_energy": "H 65%, C 21%", "motion": "bends CH₃PO₃ groups"}, {"frequency_cm-1": 880, "symmetry": "Au", "relative_intensity": null, "raman_active": false, "kinetic_energy": "H 66%, C 21%", "motion": "bends CH₃PO₃ groups"}, {"frequency_cm-1": 883, "symmetry": "Ag", "relative_intensity": null, "raman_active": true, "kinetic_energy": "H 67%, C 23%", "motion": "bends CH₃PO₃ groups"}, {"frequency_cm-1": 884, "symmetry": "B2g", "relative_intensity": null, "raman_active": true, "kinetic_energy": "H 67%, C 23%", "motion": "bends CH₃PO₃ groups"}, {"frequency_cm-1": 894, "symmetry": "B1u (∥ c)", "relative_intensity": 2, "raman_active": false, "kinetic_energy": "H 67%, C 22%", "motion": "bends CH₃PO₃ groups"}, {"frequency_cm-1": 894, "symmetry": "B3u (∥ a)", "relative_intensity": 0, "raman_active": false, "kinetic_energy": "H 67%, C 22%", "motion": "bends CH₃PO₃ groups"}, {"frequency_cm-1": 967, "symmetry": "B3u (∥ a)", "relative_intensity": 39, "raman_active": false, "kinetic_energy": "O 73%, P 22%", "motion": "stretches P–O symmetrically"}, {"frequency_cm-1": 973, "symmetry": "B3g", "relative_intensity": null, "raman_active": true, "kinetic_energy": "O 51%, P 44%", "motion": "stretches P–O antisymmetrically"}, {"frequency_cm-1": 974, "symmetry": "B2u (∥ b)", "relative_intensity": 100, "raman_active": false, "kinetic_energy": "O 49%, P 44%", "motion": "stretches P–O antisymmetrically"}, {"frequency_cm-1": 992, "symmetry": "B1g", "relative_intensity": null, "raman_active": true, "kinetic_energy": "O 50%, P 43%", "motion": "stretches P–O antisymmetrically"}, {"frequency_cm-1": 993, "symmetry": "Au", "relative_intensity": null, "raman_active": false, "kinetic_energy": "O 49%, P 44%", "motion": "stretches P–O antisymmetrically"}, {"frequency_cm-1": 1000, "symmetry": "Ag", "relative_intensity": null, "raman_active": true, "kinetic_energy": "O 64%, P 29%", "motion": "stretches P–O"}, {"frequency_cm-1": 1000, "symmetry": "B1u (∥ c)", "relative_intensity": 6, "raman_active": false, "kinetic_energy": "O 64%, P 28%", "motion": "stretches P–O"}, {"frequency_cm-1": 1004, "symmetry": "B2g", "relative_intensity": null, "raman_active": true, "kinetic_energy": "O 66%, P 27%", "motion": "stretches P–O symmetrically"}, {"frequency_cm-1": 1090, "symmetry": "Ag", "relative_intensity": null, "raman_active": true, "kinetic_energy": "O 59%, P 39%", "motion": "stretches P–O antisymmetrically"}, {"frequency_cm-1": 1090, "symmetry": "B1u (∥ c)", "relative_intensity": 93, "raman_active": false, "kinetic_energy": "O 59%, P 39%", "motion": "stretches P–O antisymmetrically"}, {"frequency_cm-1": 1104, "symmetry": "B2g", "relative_intensity": null, "raman_active": true, "kinetic_energy": "O 58%, P 40%", "motion": "stretches P–O antisymmetrically"}, {"frequency_cm-1": 1105, "symmetry": "B3u (∥ a)", "relative_intensity": 0, "raman_active": false, "kinetic_energy": "O 57%, P 40%", "motion": "stretches P–O antisymmetrically"}, {"frequency_cm-1": 1296, "symmetry": "Ag", "relative_intensity": null, "raman_active": true, "kinetic_energy": "H 76%, C 22%", "motion": "bends CH₃PO₃ groups"}, {"frequency_cm-1": 1296, "symmetry": "B2g", "relative_intensity": null, "raman_active": true, "kinetic_energy": "H 76%, C 22%", "motion": "bends CH₃PO₃ groups"}, {"frequency_cm-1": 1313, "symmetry": "B3u (∥ a)", "relative_intensity": 7, "raman_active": false, "kinetic_energy": "H 77%, C 22%", "motion": "bends CH₃PO₃ groups"}, {"frequency_cm-1": 1318, "symmetry": "B1u (∥ c)", "relative_intensity": 0, "raman_active": false, "kinetic_energy": "H 76%, C 22%", "motion": "bends CH₃PO₃ groups"}, {"frequency_cm-1": 1423, "symmetry": "B2u (∥ b)", "relative_intensity": 0, "raman_active": false, "kinetic_energy": "H 96%", "motion": "bends CH₃PO₃ groups"}, {"frequency_cm-1": 1424, "symmetry": "Au", "relative_intensity": null, "raman_active": false, "kinetic_energy": "H 96%", "motion": "bends CH₃PO₃ groups"}, {"frequency_cm-1": 1434, "symmetry": "B1u (∥ c)", "relative_intensity": 0, "raman_active": false, "kinetic_energy": "H 96%", "motion": "bends CH₃PO₃ groups"}, {"frequency_cm-1": 1434, "symmetry": "B3u (∥ a)", "relative_intensity": 0, "raman_active": false, "kinetic_energy": "H 96%", "motion": "bends CH₃PO₃ groups"}, {"frequency_cm-1": 1440, "symmetry": "Ag", "relative_intensity": null, "raman_active": true, "kinetic_energy": "H 96%", "motion": "bends CH₃PO₃ groups"}, {"frequency_cm-1": 1440, "symmetry": "B2g", "relative_intensity": null, "raman_active": true, "kinetic_energy": "H 96%", "motion": "bends CH₃PO₃ groups"}, {"frequency_cm-1": 1464, "symmetry": "B3g", "relative_intensity": null, "raman_active": true, "kinetic_energy": "H 96%", "motion": "bends CH₃PO₃ groups"}, {"frequency_cm-1": 1464, "symmetry": "B1g", "relative_intensity": null, "raman_active": true, "kinetic_energy": "H 96%", "motion": "bends CH₃PO₃ groups"}, {"frequency_cm-1": 1598, "symmetry": "Ag", "relative_intensity": null, "raman_active": true, "kinetic_energy": "H 92%", "motion": "bends H₂O groups"}, {"frequency_cm-1": 1598, "symmetry": "B1u (∥ c)", "relative_intensity": 27, "raman_active": false, "kinetic_energy": "H 92%", "motion": "bends H₂O groups"}, {"frequency_cm-1": 1603, "symmetry": "B2g", "relative_intensity": null, "raman_active": true, "kinetic_energy": "H 91%", "motion": "bends H₂O groups"}, {"frequency_cm-1": 1603, "symmetry": "B3u (∥ a)", "relative_intensity": 0, "raman_active": false, "kinetic_energy": "H 91%", "motion": "bends H₂O groups"}, {"frequency_cm-1": 3034, "symmetry": "B3u (∥ a)", "relative_intensity": 0, "raman_active": false, "kinetic_energy": "H 97%", "motion": "stretches C–H symmetrically"}, {"frequency_cm-1": 3034, "symmetry": "B1u (∥ c)", "relative_intensity": 0, "raman_active": false, "kinetic_energy": "H 97%", "motion": "stretches C–H symmetrically"}, {"frequency_cm-1": 3038, "symmetry": "Ag", "relative_intensity": null, "raman_active": true, "kinetic_energy": "H 97%", "motion": "stretches C–H symmetrically"}, {"frequency_cm-1": 3039, "symmetry": "B2g", "relative_intensity": null, "raman_active": true, "kinetic_energy": "H 97%", "motion": "stretches C–H symmetrically"}, {"frequency_cm-1": 3126, "symmetry": "Ag", "relative_intensity": null, "raman_active": true, "kinetic_energy": "H 91%", "motion": "stretches C–H antisymmetrically"}, {"frequency_cm-1": 3126, "symmetry": "B2g", "relative_intensity": null, "raman_active": true, "kinetic_energy": "H 91%", "motion": "stretches C–H antisymmetrically"}, {"frequency_cm-1": 3130, "symmetry": "B2u (∥ b)", "relative_intensity": 0, "raman_active": false, "kinetic_energy": "H 91%", "motion": "stretches C–H antisymmetrically"}, {"frequency_cm-1": 3130, "symmetry": "Au", "relative_intensity": null, "raman_active": false, "kinetic_energy": "H 91%", "motion": "stretches C–H antisymmetrically"}, {"frequency_cm-1": 3131, "symmetry": "B1u (∥ c)", "relative_intensity": 0, "raman_active": false, "kinetic_energy": "H 91%", "motion": "stretches C–H antisymmetrically"}, {"frequency_cm-1": 3131, "symmetry": "B3u (∥ a)", "relative_intensity": 0, "raman_active": false, "kinetic_energy": "H 91%", "motion": "stretches C–H antisymmetrically"}, {"frequency_cm-1": 3133, "symmetry": "B3g", "relative_intensity": null, "raman_active": true, "kinetic_energy": "H 91%", "motion": "stretches C–H antisymmetrically"}, {"frequency_cm-1": 3133, "symmetry": "B1g", "relative_intensity": null, "raman_active": true, "kinetic_energy": "H 91%", "motion": "stretches C–H antisymmetrically"}, {"frequency_cm-1": 3565, "symmetry": "Ag", "relative_intensity": null, "raman_active": true, "kinetic_energy": "H 96%", "motion": "stretches O–H symmetrically"}, {"frequency_cm-1": 3566, "symmetry": "B1u (∥ c)", "relative_intensity": 49, "raman_active": false, "kinetic_energy": "H 96%", "motion": "stretches O–H symmetrically"}, {"frequency_cm-1": 3569, "symmetry": "B2g", "relative_intensity": null, "raman_active": true, "kinetic_energy": "H 96%", "motion": "stretches O–H symmetrically"}, {"frequency_cm-1": 3570, "symmetry": "B3u (∥ a)", "relative_intensity": 1, "raman_active": false, "kinetic_energy": "H 96%", "motion": "stretches O–H symmetrically"}, {"frequency_cm-1": 3612, "symmetry": "B3g", "relative_intensity": null, "raman_active": true, "kinetic_energy": "H 92%", "motion": "stretches O–H antisymmetrically"}, {"frequency_cm-1": 3612, "symmetry": "B2u (∥ b)", "relative_intensity": 91, "raman_active": false, "kinetic_energy": "H 92%", "motion": "stretches O–H antisymmetrically"}, {"frequency_cm-1": 3613, "symmetry": "B1g", "relative_intensity": null, "raman_active": true, "kinetic_energy": "H 92%", "motion": "stretches O–H antisymmetrically"}, {"frequency_cm-1": 3613, "symmetry": "Au", "relative_intensity": null, "raman_active": false, "kinetic_energy": "H 92%", "motion": "stretches O–H antisymmetrically"}]}, "structure": {"cell": {"a": 16.972, "b": 5.778, "c": 4.82}, "sites": [["Mn", "4c", 0.2359, 0.25, 0.1777], ["H", "4c", 0.4645, 0.25, 0.0321], ["H", "8d", 0.018, 0.5969, 0.2178], ["H", "8d", 0.1472, 0.116, 0.7302], ["C", "4c", 0.4547, 0.25, 0.8084], ["P", "4c", 0.3513, 0.25, 0.7391], ["O", "4c", 0.1443, 0.25, 0.8525], ["O", "4c", 0.3381, 0.25, 0.4285], ["O", "8d", 0.186, 0.5362, 0.3839]], "relaxed_in": "r²SCAN+rVV10", "starting_structure": "a calculated one from the Materials Project"}, "ground_state": {"method": "r²SCAN+rVV10", "program": "dft", "energy_above_hull_meV_per_atom": 40, "magnetic_order": "antiferromagnetic"}, "notes_on_the_results": {"notes": ["The second strongest line, at 1090 cm⁻¹, is 93% as strong as the strongest, so a small error could make them change places.", "The Born charges, as means over directions and each element's atoms, are 2.27 for Mn, 0.25 for H, −0.43 for C, 3.09 for P and −1.54 for O. A line's dipole needn't follow from the mean Born charges, since their principal values run from −0.12 to 0.82 for H and from −2.62 to −0.84 for O.", "The lowest vibration at Γ, at 19 cm⁻¹, is too near zero to tell whether the crystal would distort.", "The remaining notes are on the crystal's structure and ground state.", "The crystal's relaxation began in space group Pna2_1 with 48 atoms in the primitive cell, and ended within 0.03 Å of the higher symmetry of space group Pnma."]}, "run_times": {"this_property": ["r²SCAN+rVV10 finite-difference Γ-point phonons with their ground state (48 atoms, 18 k-points, spin-polarised): 49 min on 16 vCPUs (Intel Xeon).", "r²SCAN+rVV10 single point with Berry-phase polarisation, 73 runs (48 atoms, 40 k-points, spin-polarised): 18 to 57 s each on 16 vCPUs, summing to 40 min.", "HSE06 single point (48 atoms, 9 k-points, spin-polarised): 64 s on 16 vCPUs (Intel Xeon).", "HSE06 DFPT permittivity and Born charges with their ground state (48 atoms, 9 k-points, further k-points of its own for the field's response, spin-polarised): 3.9 min on 32 vCPUs (AMD EPYC).", "Together these used 26 vCPU-hours."]}}